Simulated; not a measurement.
{"formula": "Ca2Mg12Ga7", "space_group": "P-3", "property": "Bader charges", "method": {"name": "r²SCAN, with Bader's analysis of the density", "program": "our DFT code", "known_error": "In our tests on over 100 crystals, our DFT code's and VASP's mean charges of an element differed by 0.01 e in the median, and by about 0.3 e at most, in perchlorates, where our DFT code's match a calculation with all the electrons."}, "notes": ["Sites are numbered by element in the order of the structure's list, and are given only where an element's atoms differ by 0.05 e or more.", "A Bader charge is not an oxidation state: in a salt it's usually smaller, and in an alloy it also counts how the atoms share the space.", "Our own script averages the atoms' charges, and gives any maximum of the density on a bond between two like atoms of a non-metal or metalloid to those atoms.", "Electrons between the atoms, as in an electride, count as an atom's unless the density has a maximum there."], "values": {"mean_charges_e": {"Ca": 1.33, "Mg": 1.43, "Ga": -2.82}, "charges_of_unlike_sites_e": {"Ga1": -2.57, "Ga2": -2.87}, "mean_basin_volumes_Å3": {"Ca": 15.3, "Mg": 8.1, "Ga": 45.0}}, "structure": {"cell": {"a": 11.88, "c": 3.624}, "sites": [["Ca", "2d", "1/3", "2/3", 0.2423], ["Mg", "6g", 0.0637, 0.4428, 0.7484], ["Mg", "6g", 0.0977, 0.2518, 0.2485], ["Ga", "1a", 0, 0, 0], ["Ga", "6g", 0.1348, 0.7084, 0.7445]], "relaxed_in": "r²SCAN", "starting_structure": "a calculated one from the Alexandria database"}, "ground_state": {"method": "r²SCAN", "program": "our DFT code", "energy_above_hull_meV_per_atom": 14, "magnetic_order": "none"}, "run_times": {"this_property": ["Our DFT code, r²SCAN single point with Bader charges (21 atoms, 252 k-points): 21 s on 16 vCPUs (AMD EPYC)."]}}